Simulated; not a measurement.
{"material": "amorphous B₀.₆Al₀.₄O₁.₅ on GaN", "family": "amorphous insulators on GaN and silicon carbide", "design": {"channel": "GaN", "host": "B", "guest": "Al", "share": 0.4, "nitrogen": 0}, "what": "band alignment of amorphous B₀.₆Al₀.₄O₁.₅ on GaN(0001)", "method": "The line-up is the mean of 10 stacks in r²SCAN, and the insulator's edges are the median of 6 vibrating cells in dielectric-dependent PBE0. All were quenched with the learned potential PET-MAD. The channel's edges are HSE06's, with spin–orbit coupling. The code is our DFT code, but for the channel's lattice and spin–orbit shift and the permittivity, which are VASP's. The interfaces are abrupt, with no interlayer. A stack has a gap if r²SCAN gives it over 0.3 eV at its one k-point. The others are averaged in, and the barriers are unsound if they are the majority. The optical permittivity is from r²SCAN in VASP.", "check_against_measurements": {"summary": "Barriers for holes were compared with 18 photoemission values from three groups, mostly of simple oxides on GaN. A change of insulator within one group's values was 0.63 eV off, against 1.03 eV for predicting no change, but among the metal oxides alone it was hardly better than predicting no change. Barriers for electrons failed the same check (1.6 eV off, no better than no change), and oxynitrides, the interface's own dipole and the other properties are unchecked.", "properties": {"barrier for holes": {"bar": "missed, with an error in a change of 0.63 eV, where 0.5 was allowed and predicting no change gives 1.03", "least_change_taken_as_resolved": "0.65 eV"}}, "failed": {"barrier for electrons": "an error in a change of 1.63 eV, against a bar of 0.50 and 1.60 for predicting no change"}}, "known_limit": "Against 12 measured cases on GaN and SiC, ten of this method's conduction edges were within about 0.8 eV, as often high as low. MgO's was about 3 eV too low, and that of an oxide of Al and Ti 1.5 eV too high. So a change in the barrier for electrons between insulators was no better than predicting none.", "caveats": ["By our own rule, a cell is partly crystallised if its cations' strongest Bragg peak is over half a perfect crystal's. Glassy ones have 0.15 to 0.4 of it, and some lie between.", "The hybrid's gaps of these glasses can miss those of real films by about 2 eV either way. Silica's is 9.9 eV against a measured 8.9 (Afanas'ev and Stesmans, 2000), and MgO's barriers on GaN are 2.3 eV for holes and 0.1 for electrons, against a measured 1.2 and 2.8 (Supardan and colleagues, 2019)."], "percent_of_stacks_with_a_gap": 90.0, "channel_gap_ev": 3.154, "values": {"electron_barrier_ev": 4.18, "hole_barrier_ev": 1.485, "insulator_gap_ev": 8.82, "density_g_cm3": 2.106, "optical_permittivity": 2.21}, "standard_errors_of_sampling": {"electron_barrier_ev": 0.211, "hole_barrier_ev": 0.252, "insulator_gap_ev": 0.176, "density_g_cm3": 0.049, "optical_permittivity": 0.032}, "partly_crystallised_but_counted_with_the_rest": {"stacks": "0 of 10", "cells_of_the_glass": "0 of 6"}, "definitions": "The barrier for holes is the channel's valence edge less the insulator's, and that for electrons is the insulator's conduction edge less the channel's. By our own rule, the glass's valence edge passes over one filled level for every 20 anions, which in oxides usually puts it 0.2 to 0.7 eV under the highest, and with nitrogen can put it further. Its conduction edge passes over up to as many empty levels that are spread over fewer than ten atoms.", "run_times": ["r²SCAN and HSE06 on the channel's crystal in our DFT code (4 atoms): 11 s on 16 vCPUs (Intel Xeon).", "melt, quench and vibrations of the glass with PET-MAD, 6 runs (125 atoms): 2,730 to 4,845 s each on 4 vCPUs (AMD EPYC).", "r²SCAN relaxation of the glass in our DFT code, 6 runs (125 atoms): 120 to 436 s each on 16 vCPUs (AMD EPYC, Intel Xeon).", "levels of the glass in our DFT code, once with HSE06 and twice with dielectric-dependent PBE0, 6 runs (125 atoms): 251 to 324 s each on 16 vCPUs (AMD EPYC, Intel Xeon).", "melt and quench of the insulator on the channel with PET-MAD, 10 runs (312 atoms): 1,306 to 6,150 s each on 16 vCPUs (AMD EPYC, Intel Xeon).", "r²SCAN relaxation of the stack in our DFT code, 10 runs (402 atoms): 336 to 803 s each on 16 vCPUs (AMD EPYC, Intel Xeon)."]}